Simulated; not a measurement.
{"property": "capture of carriers at a defect's level", "host": "silicon", "formula": "Si", "space_group": "Fd-3m", "defect": "Al on a site of Si next to an interstitial C", "symbol": "Al_Si–C_i", "level": "(0/-1)", "method": "Every value is calculated by DFT, and not measured, in our plane-wave PAW DFT code. Each is under its method's name: the screened hybrid HSE06; DD-r²SCAN, which is r²SCAN with a share of 1/ε∞ = 0.089 of unscreened exact exchange; the middle-range hybrid HISS; or plain r²SCAN, whose gap is too narrow. The cell has 216 sites, on r²SCAN's lattice, with a shifted 2×2×2 k-mesh and smooth cutoffs centred on 390 eV (HSE06, DD-r²SCAN, HISS and r²SCAN). Each charge's start came from a search of many sites, shapes and spins in r²SCAN and HSE06, on an earlier build. HSE06 relaxed those starts. To find two states that a downhill path joins, one charge's structure is then given the other charge and relaxed. Each method relaxed both states at those spins, and followed each along the line through the minima, with closed shells kept unpolarised. Lower electronic states were searched for at both minima's structures, and not at the other points. The points take a looser SCF tolerance than the default, which moved a test's energy by under 0.2 meV. Where the carrier leaves its orbital on the defect, the difference of the two curves is extended as a straight line. Levels have Kumagai and Oba's correction (Phys. Rev. B 89, 195205), and count from that method's own band edges. Cross-sections follow Alkauskas, Yan and Van de Walle (Phys. Rev. B 90, 075202), on each method's anharmonic curves. All take HSE06's electron–phonon coupling with the bands within 26 meV of the edge, uncorrected for the cell's charge, and a point charge's Sommerfeld factor at HSE06's harmonic mean mass. That analysis is by our own code. There is no spin–orbit coupling, dispersion term, vibrational entropy or narrowing of the gap by vibrations.", "lab_check": {"result": "This kind missed most of the marks that were set before it was compared with measurements. Only its levels passed. The figures are HSE06's, mostly for Si, Ge and GaN, and no gate oxide or silicon nitride was checked.", "levels": "Passed in HSE06 and DD-r²SCAN, and missed in the other two. 55 of 57 were found, and missed by 0.13 eV on average (10% of the gap), and by up to 0.67. DD-r²SCAN's missed by 0.13, HISS's by 0.18 and r²SCAN's by 0.28. Differences within a host missed by 0.14 eV, which is 90% of their mean size, though those over 0.2 eV had the right sign in 93% of pairs. The only three in oxides (Ga₂O₃ and ZnO) were all about 0.4 eV too shallow (34 to 71% of their depth). HSE06's gaps of GaN and AlN are 8% too narrow, and the other hybrids' 5 to 16% too wide. Oxides' gaps may be further off.", "relaxation_energies": "Missed. 20 were too large by 0.17 eV on average (53% of the measured mean), as an offset and not a factor, and the other hybrids' were larger still. In GaN about 0.07 eV of that comes from how the measured ones are defined. Changes within a host were good to 28%, and those over 0.1 eV had the right sign in 96% of pairs. Ten phonon energies were 37% too low, largely as they leave out the ions beyond the cell.", "light": "Missed. All 16 energies were too low, by 0.45 eV on average (17%; DD-r²SCAN's missed by 12% and HISS's by 11%) and by up to 1.3 in ZnO, though changes over 0.2 eV within a host all had the right sign. Ten widths in GaN were within 11% on average, but their order was unreliable.", "cross_sections": "Missed badly. 30 of 44 got a value. The 16 that release under three times their relaxation energy were off by a median factor of 10, and by up to 10⁵. The other 14 were off by a median factor of about 6,000, and by up to 10¹⁰ or more, nearly all too low, as were all 7 at attractive centres.", "barriers": "Missed. The cross-sections' own had a value for only 11, which missed by 0.02 eV on average, or as much as their size. Of the 16 classical barriers on the curves, 8 were under 0.1 eV, and the rest were 0.12 to 2.3 eV. So a high barrier or a small cross-section here doesn't show that the real capture is slow."}, "known_error": "A random sample, of 69 levels of 25 defects, was repeated in HSE06 in a cell about twice as large, at one k-point. In gaps over 2 eV the levels moved by 0.3% of the gap on average, the relaxation energies by 1.5% of their mean and the barriers by 5% of theirs. In narrower gaps those were 1.3%, 7% and 27%, the last mostly in a few cases. Cross-sections typically moved under twofold, but at worst by over 10⁵ (in Ge). By the later, fuller set of those repeats, about one in nine distances between the minima, and one in seven Huang–Rhys factors, moved by 10% or more. Searching 26 crossings in all coordinates changed their barriers by about 20% of their mean, and lowered 5 by over 0.1 eV. In a small cell, VASP's HSE06 repeated 172 sums of the two relaxation energies to 0.3% of their mean in the wider gaps, and to 0.5% in the narrower. In one more it ended in another electronic state, and was 55% higher. A barrier that rests on an extended curve is rough. Searching 61 defects again, with three times the random moves, found a lower state at 7 of their 183 stable charges (4%).", "definitions": "Q is the mass-weighted distance along the straight line from the higher charge's minimum (x = 0) to the lower's (x = 1). A charge's relaxation energy is its energy at the other's structure above its own minimum. Its phonon energy is from the cell's curvature along Q about that minimum, and its Huang–Rhys factor counts the phonons in its relaxation. A barrier on the curves is the least classical energy at which the two states meet, with the carrier at its band's edge. Tunnelling or a crossing off the line can make a real activation energy far lower, and a repulsive centre's field adds to it. Marcus's is (released − λ)²/4λ, for the mean relaxation energy λ, where the two are within twofold. A capture is inverted if it releases more than the final charge's relaxation energy. Light's energies are vertical ones, between the level and that band's edge. They're given where they lie in the gap and both charges keep the carrier on the defect, and don't show that it glows. A width is at half height, for a Gaussian. It takes one vibration along the line for all those in the cell, and so is narrower than they would give wherever soft and stiff ones both take part. A cross-section is for direct capture by many phonons alone, into one final structure, and is the coefficient over √(3kT/m), with the density-of-states mass. It leaves out capture through excited or hydrogen-like states, other vibrations, Auger capture and light, so a real one can be far larger. The carrier is taken to be in its band, though many oxides trap holes by themselves. A host's atom between the sites, with an empty site beside it, has sometimes just swung aside by about 1 Å, with its bonds whole. A small v is a vacancy.", "notes_with_values_in_HSE06_unless_they_name_another_method": ["Some of these results are doubtful; see the notes after them."], "band_gap_eV": {"HSE06": 1.14, "DD-r²SCAN": 1.15, "HISS": 1.42, "r²SCAN": 0.77}, "level_above_valence_band_eV": {"HSE06": 0.92, "DD-r²SCAN": 0.91, "HISS": 1.19, "r²SCAN": 0.66}, "distance_between_the_minima_u½Å": {"HSE06": 0.89, "DD-r²SCAN": 0.84, "HISS": 0.89, "r²SCAN": 0.8}, "longest_move_of_an_atom_Å": {"HSE06": 0.08, "DD-r²SCAN": 0.08, "HISS": 0.08, "r²SCAN": 0.08}, "states": [{"charge": 0, "net_spin_μB": 1, "structure_in_HSE06": "One C lies between the sites, with 2 Si at 1.82 Å and 1 Al at 1.88 Å. One Al lies 0.73 Å from a 4-fold site of Si, with 1 C at 1.88 Å and 4 Si at 2.35 to 2.93 Å. Those two atoms are 1.88 Å apart.", "relaxation_energy_eV": {"HSE06": 0.1, "DD-r²SCAN": 0.09, "HISS": 0.13, "r²SCAN": 0.07}, "phonon_energy_meV": {"HSE06": 31, "DD-r²SCAN": 32, "HISS": 36, "r²SCAN": 31}, "Huang_Rhys_factor": {"HSE06": 3.0, "DD-r²SCAN": 2.8, "HISS": 3.5, "r²SCAN": 2.4}}, {"charge": -1, "net_spin_μB": 0, "structure_in_HSE06": "One C lies between the sites, with 2 Si at 1.77 Å and 1 Al at 1.85 Å. One Al lies 0.64 Å from a 4-fold site of Si, with 1 C at 1.85 Å and 4 Si at 2.36 to 2.84 Å. Those two atoms are 1.85 Å apart.", "relaxation_energy_eV": {"HSE06": 0.1, "DD-r²SCAN": 0.09, "HISS": 0.13, "r²SCAN": 0.07}, "phonon_energy_meV": {"HSE06": 33, "DD-r²SCAN": 34, "HISS": 38, "r²SCAN": 31}, "Huang_Rhys_factor": {"HSE06": 2.9, "DD-r²SCAN": 2.7, "HISS": 3.4, "r²SCAN": 2.3}}], "electron_capture": {"reaction": "Al_Si–C_i(0) + e⁻ → Al_Si–C_i(-1)", "centre": "neutral", "energy_released_eV": {"HSE06": 0.22, "DD-r²SCAN": 0.24, "HISS": 0.23, "r²SCAN": 0.12}, "barrier_on_the_curves_eV": {"HSE06": 0.05, "DD-r²SCAN": 0.07, "HISS": 0.02, "r²SCAN": 0.01}, "Marcus's_barrier_eV": {"HSE06": 0.04, "DD-r²SCAN": 0.06, "HISS": 0.02, "r²SCAN": 0.01}, "emitted_light_eV": {"HSE06": 0.13, "DD-r²SCAN": 0.15, "HISS": 0.11}, "absorbed_light_that_frees_the_carrier_eV": {"HSE06": 0.32, "DD-r²SCAN": 0.33, "HISS": 0.36, "r²SCAN": 0.19}, "direct_multiphonon_cross_section_at_300_K_cm²": {"HSE06": 4.1e-15, "DD-r²SCAN": 2.7e-15, "HISS": 5.1e-15, "r²SCAN": 7.6e-15}, "its_range_among_the_hybrids_in_decades": 0.3, "in_HSE06": {"coupling_eV_per_u½Å": 0.028, "coupling_taken_at": "Al_Si–C_i(-1)", "Sommerfeld_factor_at_300_K": 1.0, "coefficient_at_300_K_cm³_per_s": 8.6e-08, "cross_section_cm²": {"150 K": 3.8e-15, "450 K": 4.3e-15}, "its_activation_energy_near_300_K_eV": 0.0}}, "hole_capture": {"reaction": "Al_Si–C_i(-1) + h⁺ → Al_Si–C_i(0)", "centre": "attractive", "energy_released_eV": {"HSE06": 0.92, "DD-r²SCAN": 0.91, "HISS": 1.19, "r²SCAN": 0.66}, "barrier_rests_on_an_extended_curve_in": "HSE06, DD-r²SCAN and r²SCAN", "barrier_on_the_curves_eV": {"HSE06": "over 2.5", "DD-r²SCAN": "over 2.5", "HISS": "over 2.5", "r²SCAN": 1.56}, "Marcus's_barrier_eV": {"HSE06": 1.76, "DD-r²SCAN": 1.81, "HISS": 2.23, "r²SCAN": 1.18}, "emitted_light_eV": {"HSE06": 0.82, "DD-r²SCAN": 0.81, "HISS": 1.06, "r²SCAN": 0.58}, "its_width_at_0_K_eV": {"HSE06": 0.13, "DD-r²SCAN": 0.13, "HISS": 0.16, "r²SCAN": 0.11}, "absorbed_light_that_frees_the_carrier_eV": {"HSE06": 1.01, "DD-r²SCAN": 1.0, "HISS": 1.31, "r²SCAN": 0.73}, "doubts_on_the_cross_section": "In HSE06 the capture releases over three times its relaxation energy, where one vibration gives far too little, and other routes usually take over. An attractive centre often captures much faster through its hydrogen-like states.", "direct_multiphonon_cross_section_at_300_K_cm²": {"HSE06": "under 1e-24", "DD-r²SCAN": "under 1e-24", "HISS": "under 1e-24", "r²SCAN": 1.9e-23}, "in_HSE06": {"coupling_eV_per_u½Å": 0.011, "coupling_taken_at": "Al_Si–C_i(0)", "Sommerfeld_factor_at_300_K": 6.9}}, "agreement_between_methods": {"the_level_lies": {"in the gap's upper half": "HSE06, DD-r²SCAN, HISS and r²SCAN"}, "the_lower_barrier_on_the_curves_is": {"the electron's": "HSE06, DD-r²SCAN, HISS and r²SCAN"}, "the_electron's_capture_is": {"inverted": "HSE06, DD-r²SCAN, HISS and r²SCAN"}, "the_hole's_capture_is": {"inverted": "HSE06, DD-r²SCAN, HISS and r²SCAN"}, "range_of_λ_among_the_hybrids_as_percent_of_its_mean": 33}, "atoms_in_HSE06": {"orbital_that_takes_the_carrier": "By Löwdin's projections at x = 0.5 and one k-point, which can make like atoms differ, it has 49% on C1 (mostly p), and 5% on the half of the atoms that is furthest from the defect.", "bonds_and_near_distances_that_change_most_Å_from_0_to_-1": ["Si1–C1 1.815 → 1.770", "Si2–C1 1.815 → 1.770", "C1–Al1 1.876 → 1.848", "Si2–Si7 2.332 → 2.320", "Si5–Si1 2.332 → 2.320", "Si6–Si2 2.332 → 2.320"], "columns": "atom | place at x = 0, in Å from the defect's middle | move to x = 1, in Å | moments at x = 0 and 1, in μB", "nearest_atoms": ["Al1 | 0.00 0.00 0.94 | 0.00 0.00 -0.08 | 0.04 0.00", "C1 | 0.00 0.00 -0.94 | 0.00 0.00 -0.06 | 0.46 0.00", "Si1 | 1.24 -1.24 -1.40 | -0.02 0.03 0.00 | 0.05 0.00", "Si2 | -1.24 1.24 -1.41 | 0.02 -0.02 0.00 | 0.05 0.00", "Si3 | 1.54 1.54 1.81 | -0.03 -0.03 0.01 | 0.04 0.00", "Si4 | -1.54 -1.54 1.81 | 0.02 0.02 0.01 | 0.04 0.00", "Si5 | -0.04 -2.78 -2.61 | 0.03 -0.01 0.01 | 0.03 0.00", "Si6 | 0.04 2.78 -2.61 | -0.03 0.01 0.01 | 0.03 0.00", "Si7 | -2.78 -0.04 -2.61 | -0.01 0.03 0.01 | 0.03 0.00"]}, "curves_in_HSE06": {"columns": "x | Q in u½Å | the cell's energy in eV above its own minimum, of Al_Si–C_i(0) | of Al_Si–C_i(-1). Brackets mark a point that the curve leaves out, as one charge's electrons are changing their state there or before it, and a dash one that wasn't obtained.", "points": ["-5.75 | -5.10 | 2.576 | (3.330)", "-4.11 | -3.64 | 1.380 | 2.059", "-2.61 | -2.32 | 0.584 | 1.105", "-1.22 | -1.08 | 0.133 | 0.446", "0.00 | 0.00 | 0.000 | 0.096", "0.25 | 0.22 | 0.006 | 0.054", "0.50 | 0.44 | 0.023 | 0.024", "0.75 | 0.67 | 0.053 | 0.006", "1.00 | 0.89 | 0.096 | 0.000", "2.19 | 1.94 | 0.477 | 0.150", "3.36 | 2.98 | 1.161 | 0.619", "4.49 | 3.98 | 2.144 | 1.419", "5.63 | 4.99 | (3.486) | 2.620"]}, "host_crystal": {"primitive_cell_Å": ["0.0000 2.7221 -2.7221", "-2.7221 -2.7221 0.0000", "0.0000 2.7221 2.7221"], "supercell_matrix": [[-3, -6, -3], [-3, 0, 3], [-3, 0, -3]], "nearest_image_Å": 16.3, "means_over_directions_in_HSE06": {"optical_permittivity": 11.22, "static_permittivity": 11.2}, "masses_of_one_band_and_valley_in_HSE06": {"electron": {"density_of_states": 0.32, "harmonic_mean": 0.26}, "hole": {"density_of_states": 0.57, "harmonic_mean": 0.22}}}, "notes_on_the_results": {"notes_with_values_in_HSE06_unless_they_name_another_method": ["This Al_Si–C_i(-1) lies 0.12 eV above the lowest that was found at that charge, and so is metastable. The level between the two charges' lowest states is at 0.80 eV from the valence band's edge."]}, "run_times": ["HSE06 relaxation and search for lower electronic states in our DFT code, 4 runs (217 atoms): 36 to 46 s each on one H100.", "HSE06 in our DFT code: both charges' relaxations, the points of both curves, and the searches for lower electronic states (217 atoms): 393 s on one H100.", "HSE06 relaxation of the perfect supercell, and band edges in the primitive cell, in our DFT code (216 atoms): 16 s on one H200.", "HSE06 electron–phonon couplings with the band edges in our DFT code (217 atoms): 355 s on one H100.", "DD-r²SCAN in our DFT code: both charges' relaxations, the points of both curves, and the searches for lower electronic states (217 atoms): 534 s on one H100.", "DD-r²SCAN relaxation of the perfect supercell, and band edges in the primitive cell, in our DFT code (216 atoms): 20 s on one H200.", "HISS in our DFT code: both charges' relaxations, the points of both curves, and the searches for lower electronic states (217 atoms): 467 s on one H100.", "HISS relaxation of the perfect supercell, and band edges in the primitive cell, in our DFT code (216 atoms): 29 s on one H200.", "r²SCAN in our DFT code: both charges' relaxations, the points of both curves, and the searches for lower electronic states (217 atoms): 2,314 s on 32 vCPUs (AMD EPYC).", "r²SCAN relaxation of the perfect supercell, and band edges in the primitive cell, in our DFT code (216 atoms): 44 s on 32 vCPUs (AMD EPYC)."]}